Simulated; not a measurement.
{"material": "amorphous Ga₁O₀.₉₁N₀.₃₉ on GaN", "family": "amorphous insulators on GaN and silicon carbide", "design": {"channel": "GaN", "host": "Ga", "guest": null, "share": 0.2, "nitrogen": 0.3}, "what": "one cell of amorphous Ga₁O₀.₉₁N₀.₃₉", "formula": "Ga56N22O51", "method": "Quenched from the melt with the learned potential PET-MAD, which also gave the vibrations, and relaxed with its cell in r²SCAN (our DFT code). The gap with vibrations is from one snapshot, so its difference from the gap at rest is noisy. A gap is at Γ. It passes over one filled level for every 20 anions, and up to as many empty ones that are spread over fewer than ten atoms. The optical permittivity is from r²SCAN in VASP.", "check_against_measurements": {"summary": "Barriers for holes were compared with 18 photoemission values from three groups, mostly of simple oxides on GaN. A change of insulator within one group's values was 0.63 eV off, against 1.03 eV for predicting no change, but among the metal oxides alone it was hardly better than predicting no change. Barriers for electrons failed the same check (1.6 eV off, no better than no change), and oxynitrides, the interface's own dipole and the other properties are unchecked.", "properties": {"barrier for holes": {"bar": "missed, with an error in a change of 0.63 eV, where 0.5 was allowed and predicting no change gives 1.03", "least_change_taken_as_resolved": "0.65 eV"}}, "failed": {"barrier for electrons": "an error in a change of 1.63 eV, against a bar of 0.50 and 1.60 for predicting no change"}}, "known_limit": "Against 12 measured cases on GaN and SiC, ten of this method's conduction edges were within about 0.8 eV, as often high as low. MgO's was about 3 eV too low, and that of an oxide of Al and Ti 1.5 eV too high. So a change in the barrier for electrons between insulators was no better than predicting none.", "caveats": ["By our own rule, a cell is partly crystallised if its cations' strongest Bragg peak is over half a perfect crystal's. Glassy ones have 0.15 to 0.4 of it, and some lie between.", "The hybrid's gaps of these glasses can miss those of real films by about 2 eV either way. Silica's is 9.9 eV against a measured 8.9 (Afanas'ev and Stesmans, 2000), and MgO's barriers on GaN are 2.3 eV for holes and 0.1 for electrons, against a measured 1.2 and 2.8 (Supardan and colleagues, 2019)."], "quench_ps": 15.3, "partly_crystallised": false, "density_g_cm3": 5.483, "optical_permittivity_zz": 4.363, "gap_ev": {"r2scan": 1.991, "hse06": 3.026, "dielectric_dependent_pbe0": 3.565, "dielectric_dependent_pbe0_with_vibrations": 3.264}, "cations": {"Ga": {"anions_around": 4.232, "median_bond_angstrom": 1.91}}, "largest_force_left_ev_angstrom": 0.046, "structure_from_learned_potential": {"lattice_angstrom": [[11.542, 0.0, 0.0], [0.0, 11.542, 0.0], [0.0, 0.0, 11.542]], "sites_fractional": [["O", 0.8451, 0.4666, 0.4573], ["Ga", 0.906, 0.6805, 0.1793], ["O", 0.9851, 0.0903, 0.1447], ["Ga", 0.9643, 0.3371, 0.7877], ["O", 0.753, 0.5258, 0.8146], ["O", 0.0658, 0.6259, 0.1599], ["O", 0.1401, 0.1533, 0.9681], ["O", 0.418, 0.9764, 0.5792], ["Ga", 0.2312, 0.839, 0.3494], ["Ga", 0.5496, 0.4684, 0.5893], ["O", 0.1374, 0.8539, 0.2149], ["O", 0.2562, 0.5077, 0.8095], ["N", 0.399, 0.4565, 0.2249], ["O", 0.487, 0.901, 0.9786], ["Ga", 0.1671, 0.4169, 0.7087], ["O", 0.5472, 0.2535, 0.1093], ["Ga", 0.0946, 0.5947, 0.3627], ["O", 0.0272, 0.567, 0.9409], ["Ga", 0.0, 0.6303, 0.7966], ["Ga", 0.7681, 0.3144, 0.4439], ["Ga", 0.8987, 0.81, 0.4076], ["Ga", 0.4585, 0.8876, 0.1358], ["Ga", 0.8053, 0.329, 0.194], ["Ga", 0.8471, 0.1007, 0.3361], ["Ga", 0.2858, 0.3528, 0.302], ["Ga", 0.2595, 0.9816, 0.6093], ["N", 0.4921, 0.7714, 0.422], ["Ga", 0.6013, 0.4877, 0.8666], ["Ga", 0.3794, 0.6545, 0.4662], ["Ga", 0.6044, 0.1832, 0.2557], ["O", 0.6109, 0.8624, 0.197], ["N", 0.4348, 0.726, 0.1574], ["O", 0.1557, 0.3963, 0.0531], ["O", 0.4613, 0.5091, 0.4595], ["Ga", 0.0545, 0.0132, 0.4722], ["O", 0.7247, 0.0646, 0.2336], ["O", 0.3888, 0.2888, 0.4053], ["O", 0.6036, 0.1436, 0.6626], ["N", 0.6444, 0.5797, 0.274], ["Ga", 0.422, 0.6602, 0.0012], ["Ga", 0.1805, 0.5146, 0.951], ["N", 0.934, 0.6614, 0.34], ["N", 0.1288, 0.4265, 0.3196], ["O", 0.8839, 0.8479, 0.1652], ["Ga", 0.5392, 0.4487, 0.3235], ["Ga", 0.6774, 0.6309, 0.7139], ["Ga", 0.0702, 0.4562, 0.1714], ["Ga", 0.7767, 0.7441, 0.9379], ["O", 0.6683, 0.359, 0.5761], ["Ga", 0.7039, 0.0476, 0.5807], ["O", 0.753, 0.8993, 0.9799], ["O", 0.9356, 0.3376, 0.9424], ["O", 0.7254, 0.4143, 0.0596], ["O", 0.9155, 0.4482, 0.1565], ["Ga", 0.3477, 0.2814, 0.5542], ["N", 0.5239, 0.5542, 0.7285], ["Ga", 0.231, 0.2488, 0.0528], ["O", 0.3462, 0.9465, 0.3182], ["O", 0.7441, 0.7641, 0.3969], ["Ga", 0.1529, 0.7417, 0.0933], ["Ga", 0.9703, 0.479, 0.5576], ["O", 0.4997, 0.0921, 0.3335], ["Ga", 0.7701, 0.5966, 0.3976], ["Ga", 0.4551, 0.3903, 0.0822], ["Ga", 0.515, 0.8187, 0.8453], ["O", 0.0245, 0.0791, 0.617], ["N", 0.2518, 0.6704, 0.3472], ["O", 0.1339, 0.8265, 0.9704], ["N", 0.5278, 0.53, 0.0111], ["Ga", 0.9159, 0.1021, 0.7295], ["O", 0.2664, 0.1469, 0.6009], ["O", 0.704, 0.7769, 0.6568], ["O", 0.2197, 0.3776, 0.5662], ["O", 0.6342, 0.7151, 0.8697], ["N", 0.6597, 0.3295, 0.3114], ["N", 0.7989, 0.9911, 0.7059], ["O", 0.2643, 0.6148, 0.0538], ["O", 0.8023, 0.2141, 0.0761], ["Ga", 0.1154, 0.2208, 0.5886], ["O", 0.0781, 0.6011, 0.5229], ["N", 0.6051, 0.3222, 0.8541], ["N", 0.9436, 0.9654, 0.363], ["Ga", 0.6326, 0.7753, 0.5133], ["Ga", 0.0072, 0.9507, 0.2037], ["O", 0.9493, 0.8024, 0.5666], ["O", 0.6307, 0.9422, 0.4916], ["Ga", 0.4766, 0.0544, 0.7097], ["O", 0.3582, 0.3305, 0.9664], ["O", 0.8838, 0.744, 0.8128], ["N", 0.0045, 0.4842, 0.7169], ["N", 0.265, 0.2229, 0.2058], ["Ga", 0.1163, 0.7481, 0.585], ["Ga", 0.4428, 0.2862, 0.8268], ["Ga", 0.3702, 0.6157, 0.7398], ["O", 0.7739, 0.1474, 0.4789], ["Ga", 0.2058, 0.1224, 0.8214], ["O", 0.6655, 0.5983, 0.5402], ["Ga", 0.4804, 0.9507, 0.4274], ["Ga", 0.2187, 0.8279, 0.839], ["Ga", 0.4725, 0.062, 0.9641], ["N", 0.8074, 0.6339, 0.054], ["N", 0.2176, 0.9683, 0.7634], ["N", 0.3715, 0.7337, 0.8561], ["Ga", 0.3359, 0.6084, 0.2179], ["Ga", 0.6655, 0.5569, 0.1097], ["O", 0.8423, 0.2504, 0.7199], ["N", 0.3916, 0.13, 0.8344], ["Ga", 0.9512, 0.1684, 0.0097], ["N", 0.8859, 0.2591, 0.3194], ["N", 0.1699, 0.8875, 0.4985], ["Ga", 0.7265, 0.0055, 0.8591], ["Ga", 0.0344, 0.2923, 0.3723], ["O", 0.3058, 0.6737, 0.6049], ["Ga", 0.6701, 0.2551, 0.9947], ["Ga", 0.8749, 0.4806, 0.9971], ["O", 0.8953, 0.0831, 0.8875], ["O", 0.119, 0.7273, 0.7437], ["Ga", 0.8493, 0.8384, 0.6844], ["Ga", 0.3565, 0.1038, 0.255], ["O", 0.6311, 0.1001, 0.9476], ["O", 0.5743, 0.9444, 0.774], ["Ga", 0.5666, 0.7271, 0.2773], ["Ga", 0.6813, 0.2782, 0.713], ["Ga", 0.744, 0.932, 0.1406], ["O", 0.9994, 0.3238, 0.529], ["N", 0.1137, 0.2602, 0.7546], ["O", 0.4127, 0.0404, 0.1146], ["O", 0.1142, 0.1585, 0.424], ["O", 0.4408, 0.3364, 0.6708]]}, "structure_after_r2scan": {"lattice_angstrom": [[11.257, 0.225, 0.026], [0.225, 11.557, 0.101], [0.026, 0.101, 11.712]], "sites_fractional": [["O", 0.8502, 0.4621, 0.4484], ["Ga", 0.9038, 0.6812, 0.1795], ["O", 0.9954, 0.0854, 0.139], ["Ga", 0.9595, 0.3349, 0.7857], ["O", 0.758, 0.5256, 0.835], ["O", 0.0636, 0.6257, 0.1536], ["O", 0.1419, 0.1581, 0.9699], ["O", 0.4218, 0.9663, 0.5815], ["Ga", 0.2313, 0.8365, 0.3477], ["Ga", 0.5767, 0.4936, 0.5823], ["O", 0.1426, 0.8495, 0.2098], ["O", 0.2567, 0.5061, 0.8095], ["N", 0.3994, 0.4578, 0.2254], ["O", 0.4649, 0.9005, 0.9784], ["Ga", 0.1702, 0.4124, 0.7115], ["O", 0.5477, 0.2554, 0.1139], ["Ga", 0.0979, 0.5907, 0.3674], ["O", 0.0239, 0.5646, 0.935], ["Ga", 0.9976, 0.6252, 0.7911], ["Ga", 0.7745, 0.3123, 0.4409], ["Ga", 0.8971, 0.8096, 0.4051], ["Ga", 0.4485, 0.8891, 0.1364], ["Ga", 0.8076, 0.3242, 0.1914], ["Ga", 0.8464, 0.0987, 0.337], ["Ga", 0.29, 0.3542, 0.3045], ["Ga", 0.2591, 0.9781, 0.6093], ["N", 0.4922, 0.7743, 0.421], ["Ga", 0.6019, 0.4782, 0.8694], ["Ga", 0.381, 0.6576, 0.4654], ["Ga", 0.5992, 0.1856, 0.2603], ["O", 0.6063, 0.8656, 0.1918], ["N", 0.4325, 0.727, 0.1547], ["O", 0.1548, 0.399, 0.0563], ["O", 0.4701, 0.5156, 0.4616], ["Ga", 0.0559, 0.012, 0.4709], ["O", 0.7227, 0.0654, 0.2362], ["O", 0.3985, 0.3013, 0.4113], ["O", 0.5921, 0.1473, 0.6548], ["N", 0.6448, 0.5787, 0.2703], ["Ga", 0.4201, 0.664, 0.9997], ["Ga", 0.1821, 0.5138, 0.9522], ["N", 0.9372, 0.6609, 0.3383], ["N", 0.1286, 0.4267, 0.3221], ["O", 0.8833, 0.8483, 0.1672], ["Ga", 0.5402, 0.4484, 0.3257], ["Ga", 0.6799, 0.6451, 0.7463], ["Ga", 0.0695, 0.4586, 0.175], ["Ga", 0.7784, 0.7494, 0.9463], ["O", 0.6714, 0.3605, 0.5741], ["Ga", 0.7001, 0.0487, 0.5799], ["O", 0.7559, 0.903, 0.9826], ["O", 0.9354, 0.3356, 0.9386], ["O", 0.7234, 0.412, 0.0589], ["O", 0.9141, 0.4438, 0.1531], ["Ga", 0.3567, 0.2886, 0.5589], ["N", 0.5363, 0.5578, 0.7275], ["Ga", 0.2308, 0.2504, 0.0577], ["O", 0.3453, 0.9433, 0.3122], ["O", 0.7408, 0.7678, 0.3843], ["Ga", 0.1495, 0.7419, 0.0884], ["Ga", 0.9725, 0.4733, 0.5545], ["O", 0.4936, 0.0936, 0.338], ["Ga", 0.7753, 0.5959, 0.3871], ["Ga", 0.4549, 0.3938, 0.0842], ["Ga", 0.503, 0.8273, 0.8454], ["O", 0.0288, 0.0765, 0.6151], ["N", 0.2529, 0.6681, 0.3486], ["O", 0.1209, 0.8243, 0.965], ["N", 0.525, 0.5296, 0.0084], ["Ga", 0.9173, 0.0994, 0.7273], ["O", 0.2802, 0.1463, 0.6011], ["O", 0.6973, 0.7752, 0.6583], ["O", 0.216, 0.3769, 0.5672], ["O", 0.6301, 0.7257, 0.8809], ["N", 0.662, 0.3273, 0.3112], ["N", 0.7969, 0.9923, 0.707], ["O", 0.264, 0.6152, 0.0505], ["O", 0.807, 0.2091, 0.0761], ["Ga", 0.1216, 0.2177, 0.5889], ["O", 0.0771, 0.5987, 0.524], ["N", 0.6047, 0.3157, 0.855], ["N", 0.9471, 0.9625, 0.3619], ["Ga", 0.6371, 0.7718, 0.5105], ["Ga", 0.007, 0.9479, 0.2035], ["O", 0.9438, 0.8017, 0.5629], ["O", 0.6372, 0.941, 0.4913], ["Ga", 0.466, 0.0578, 0.7074], ["O", 0.3576, 0.3319, 0.9722], ["O", 0.873, 0.7385, 0.8097], ["N", 0.0011, 0.4808, 0.713], ["N", 0.2598, 0.2275, 0.2113], ["Ga", 0.1202, 0.743, 0.5834], ["Ga", 0.4367, 0.2869, 0.832], ["Ga", 0.3719, 0.6135, 0.7397], ["O", 0.7753, 0.1455, 0.4793], ["Ga", 0.2081, 0.1234, 0.8238], ["O", 0.6806, 0.6056, 0.5269], ["Ga", 0.4815, 0.9505, 0.4283], ["Ga", 0.21, 0.827, 0.8362], ["Ga", 0.4678, 0.0609, 0.964], ["N", 0.8048, 0.6352, 0.0578], ["N", 0.2231, 0.9691, 0.7641], ["N", 0.3673, 0.7321, 0.8523], ["Ga", 0.3371, 0.6111, 0.2176], ["Ga", 0.6628, 0.5566, 0.1084], ["O", 0.8391, 0.2482, 0.7187], ["N", 0.3867, 0.1327, 0.8369], ["Ga", 0.9589, 0.1651, 0.0055], ["N", 0.8921, 0.2529, 0.3168], ["N", 0.1733, 0.8831, 0.4987], ["Ga", 0.7299, 0.0088, 0.8615], ["Ga", 0.0409, 0.2873, 0.3715], ["O", 0.3056, 0.6716, 0.6043], ["Ga", 0.6705, 0.2509, 0.9976], ["Ga", 0.8726, 0.4801, 0.993], ["O", 0.8986, 0.0826, 0.8846], ["O", 0.1126, 0.7283, 0.7407], ["Ga", 0.8448, 0.8381, 0.6824], ["Ga", 0.3499, 0.1005, 0.2551], ["O", 0.6291, 0.0977, 0.9548], ["O", 0.5694, 0.9518, 0.7817], ["Ga", 0.5701, 0.731, 0.2774], ["Ga", 0.6723, 0.2758, 0.709], ["Ga", 0.7407, 0.9371, 0.1409], ["O", 0.9986, 0.3166, 0.5263], ["N", 0.1145, 0.2565, 0.7523], ["O", 0.4118, 0.0466, 0.1157], ["O", 0.1245, 0.1519, 0.4256], ["O", 0.4299, 0.3438, 0.6845]]}, "run_times": ["r²SCAN and HSE06 on the channel's crystal in our DFT code (4 atoms): 11 s on 16 vCPUs (Intel Xeon).", "melt, quench and vibrations of the glass with PET-MAD, 6 runs (129 atoms): 2,944 to 3,300 s each on 4 vCPUs (AMD EPYC).", "r²SCAN relaxation of the glass in our DFT code, 6 runs (129 atoms): 248 to 1,184 s each on 16 vCPUs (Intel Xeon).", "levels of the glass in our DFT code, once with HSE06 and twice with dielectric-dependent PBE0, 6 runs (129 atoms): 490 to 1,210 s each on 16 vCPUs (AMD EPYC, Intel Xeon).", "melt and quench of the insulator on the channel with PET-MAD, 10 runs (314 atoms): 1,257 to 2,028 s each on 16 vCPUs (AMD EPYC, Intel Xeon).", "r²SCAN relaxation of the stack in our DFT code, 10 runs (404 atoms): 375 to 792 s each on 16 vCPUs (AMD EPYC, Intel Xeon)."]}